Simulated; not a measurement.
{"formula": "Mg6Ga5Bi", "space_group": "Cmmm", "property": "optical response and colour of a metal", "method": {"name": "r²SCAN", "program": "dft", "known_error": "In our tests on 21 metals, its reflectance near 633 nm missed the measured one by 4 percentage points in the median, but by 19 to 28 in copper, TiN and AuAl₂, and in an earlier test by 38 in VN."}, "notes": ["The spectrum is that of independent particles, without local fields or spin–orbit coupling. The free electrons' damping isn't calculated, but taken as 0.1 eV. The transitions between bands are smeared by 0.1 eV, and their lifetimes, which would smooth peaks and dips, are left out.", "A reflectance is a flat surface's at normal incidence, and the colour is that of its mirror reflection in daylight. They and ε are means over polarisations. The film is free-standing and has that mean ε, and the sunlight is AM1.5G. The sphere is far smaller than the wavelength, and a value for a range is a mean over photon energy. The dip is the lowest clear local minimum from 390 to 750 nm, and its place is only rough.", "The lowest plasmon is taken as the first energy at which ε₁ rises through zero with an ε₂ under 2, or under 5 if that zero is sharp. The strongest peak of energy loss can lie far higher. Over 8 eV ε₁ often grazes zero, so the plasmon can be many eV wide, and another zero could have counted. Its energy hasn't been tested against measurement."], "structure": {"cell": {"a": 4.38, "b": 13.267, "c": 8.23}, "sites": [["Mg", "4k", 0, 0, 0.2303], ["Mg", "8n", 0, 0.3303, 0.2337], ["Ga", "2b", 0.5, 0, 0], ["Ga", "4i", 0, 0.1651, 0], ["Ga", "4j", 0, 0.1838, 0.5], ["Bi", "2c", 0.5, 0, 0.5]], "relaxed_in": "r²SCAN", "starting_structure": "a calculated one from the Alexandria database"}, "values": {"unscreened_plasma_energy_of_free_electrons_eV": 8.26, "least_unscreened_plasma_energy_over_polarisations_eV": 7.27, "polarisation_of_plasmon_and_onset": "along b", "lowest_plasmon_eV": 13.05, "interband_onset_eV": null, "reflectance_percent": {"450 nm": 68, "550 nm": 73, "633 nm": 76, "650 nm": 76}, "permittivity_at_633_nm": {"ε1": -15, "ε2": 19}, "dip_in_reflectance": {"wavelength_nm": 450, "reflectance_percent": 68}, "interband_ε2": {"0.5 eV": 80, "0.75 eV": 61, "1 eV": 36, "1.25 eV": 18, "1.5 eV": 12, "2 eV": 18, "3 eV": 16, "5 eV": 2.5}, "plasmonic_quality_−ε1/ε2_at_633_nm": 0.81, "colour_CIELAB": {"L*": 89, "a*": -1, "b*": 2, "C*": 3}, "sunlight_absorbed_by_an_opaque_piece_percent": 19, "daylight_through_a_10_nm_film_percent": 18, "width_of_hyperbolic_range_eV": 0.0, "absorption_of_a_small_sphere_in_water_um2_per_um3": {"400 to 700 nm": 10, "700 to 1350 nm": 2.3}, "mean_interband_ε2_from_800_to_2500_nm": 37}, "ground_state": {"method": "r²SCAN", "program": "dft", "energy_above_hull_meV_per_atom": 102, "magnetic_order": "none"}, "notes_on_the_results": {"notes": ["The free electrons' plasma energy is 8.26 eV (8.6 along a, 8.8 along b and 7.3 along c). The plasmon is given for light polarised along b, where the crystal conducts best. With the transitions between bands, the lowest plasmon lies at 13.05 eV, where that polarisation's ε₁ rises through zero and ε₂, with the free electrons' part, is 0.15.", "Up to 8 eV, the mean ε₂ of the transitions between bands has local peaks of 20 at 2.2 eV and 16 at 3.0 eV. For light polarised along b, the ε₂ of the transitions between bands is already over 1 at 0.3 eV, the lowest energy that is looked at, so no onset is given. A clear window, in which it stays under 1 just above the plasmon, is looked for only where the plasmon lies under 5 eV.", "At 633 nm, by axis, ε is −21 + 13i along a, −22 + 12i along b and −1.7 + 32i along c. Depending on the polarisation, it reflects 81% along a, 83% along b and 62% along c, a contrast of 22 points by the unrounded values.", "Between 0.5 and 5 eV, a small sphere of it in water absorbs with its most prominent peak at 1.66 eV, where its cross-section for each volume is 5.8 μm² per μm³ and ε is −4.6 + 13i for the polarisation that absorbs most. By 5 eV that cross-section has risen further, to 70. The sphere's plasmon needs ε₁ near −3.5 and a small ε₂.", "From 1.74 eV to 1.93 eV, ε₁ is negative for one polarisation and positive for another, and that is the widest of several such stretches. But to count as hyperbolic it has to be larger in size than ε₂ in both, and no such range is 0.05 eV wide. Within that stretch it comes nearest at 1.84 eV, where ε is −27 + 12i along a, −28 + 11i along b and 4.0 + 23i along c."]}, "run_times": {"this_property": ["r²SCAN single point with independent-particle optics (12 atoms, 240 k-points, 60-point k-mesh for the optics, 143 bands, k·p interpolation between the k-points): 2.8 min on 4 vCPUs (AMD EPYC)."]}}